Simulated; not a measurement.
{"formula": "Rh4Pt4In", "space_group": "I4/mmm", "property": "relaxed structure and formation energy", "method": {"name": "r²SCAN", "program": "dft", "known_error": "On alloys and other crystals with few anions or none in our tests, it missed measured formation enthalpies by 0.05 eV per atom and volumes by 1.5% on average. Its competing phases and elements may have used any of our builds. Put on one zero, their energies agreed within 0.13 meV per atom in nine of ten, but about one magnetic run in fifty ended in another state."}, "notes": ["A learned potential took the relaxation's first steps, and DFT finished it. No distortion of lower symmetry was looked for, except any that an order of spins or orbitals brings, so the crystal may be unstable against one.", "The values with spin–orbit coupling rest on a further run, with no atom moved and the spins started along c. All the others leave it out.", "The hull is built from a list of measured and predicted phases of these elements, in the same method. Most of those were relaxed by a learned potential and then loosely by DFT, which in a few left the potential's cell as it was.", "In our tests the cohesive energies of 22 transition metals missed by 0.4 eV per atom on average, and a compound carries its elements' errors in proportion.", "The states at the Fermi level are averaged over about 0.1 eV.", "The formation energy is relative to fcc Rh, fcc Pt and tetragonal In.", "Our list of phases has no other structure of this formula, so none was compared."], "caution": "Some of these results are doubtful; see the notes after them.", "values": {"formation_energy_eV_per_atom": -0.134, "energy_above_hull_meV_per_atom": 69, "cohesive_energy_eV_per_atom": 5.34, "band_gap_eV": 0.0, "states_at_fermi_level_per_eV_per_atom": 1.29, "unenhanced_sommerfeld_coefficient_mJ_per_K2_per_mol_of_atoms": 3.05, "density_g_per_cm3": 16.07, "volume_Å3_per_atom": 15.0, "magnetic_order": "ferromagnetic", "kind_of_order_is_decided_in_this_method": false, "net_moment_μB_per_formula_unit": 0.91, "formation_energy_with_spin_orbit_eV_per_atom": -0.129, "band_gap_with_spin_orbit_eV": 0.0, "dimensions_of_bonding": 3, "is_polar": false, "nearest_neighbours_Å": {"Rh–Rh": 2.74, "Pt–In": 2.75, "Rh–Pt": 2.75}, "neighbours": {"Rh": "4 Rh (2 at 2.74 and 2 at 2.80 Å), 6 Pt (4 at 2.75 and 2 at 2.77 Å) and 2 In at 2.77 Å [cuboctahedron]", "Pt": "6 Rh (4 at 2.75 and 2 at 2.77 Å), 1 In at 2.75 Å and 5 Pt (4 at 2.79 and 1 at 2.83 Å) [cuboctahedron]", "In": "4 Pt at 2.75 Å and 8 Rh at 2.77 Å [cuboctahedron]"}, "shortest_distances_of_other_pairs_Å": {"In–In": 3.89}, "lowest_mixture_of_other_formulas": [{"formula": "Pt3In", "space_group": "Pm-3m", "share_of_atoms": 0.444, "formation_energy_eV_per_atom": -0.433, "structure_is_from": "the Materials Project"}, {"formula": "Rh5Pt", "space_group": "Cmmm", "share_of_atoms": 0.333, "formation_energy_eV_per_atom": -0.017, "structure_is_from": "Alexandria"}, {"formula": "Rh3Pt", "space_group": "I4/mmm", "share_of_atoms": 0.222, "formation_energy_eV_per_atom": -0.023, "structure_is_from": "the Materials Project"}], "energy_above_that_mixture_meV_per_atom": 69}, "structure": {"cell": {"a": 8.334, "c": 3.889}, "sites": [["Rh", "8h", 0.3322, 0.3322, 0], ["Pt", "8i", 0.3305, 0, 0], ["In", "2a", 0, 0, 0]], "relaxed_in": "r²SCAN", "before_relaxation": {"source": "a calculated one from the Alexandria database", "space_group": "I4/mmm", "cell": {"a": 8.4, "c": 3.932}, "sites": [["Rh", "8h", 0.3321, 0.3321, 0], ["Pt", "8i", 0.331, 0, 0], ["In", "2a", 0, 0, 0]]}}, "notes_on_the_results": {"notes": ["The magnetic order is undecided, since the lowest states are too close to rank with confidence. DFT often gives a metal weak moments that the real one lacks, so this one's may not be real.", "Its states at the Fermi level have no value with spin–orbit coupling, since the ground state and the further runs with it and without it don't all have the same net moment, which may or may not be the coupling's doing."]}, "run_times": {"relaxation_and_ground_state": ["The learned potential PET-MAD, first guess at the structure, which DFT may not use (9 atoms): 21 s on 4 vCPUs (AMD EPYC).", "r²SCAN single point, 9 runs (9 atoms): from 10 s (320 k-points, light settings) to 54 s (320 k-points, spin-polarised, light settings) on 4 vCPUs (Intel Xeon), summing to 4.2 min.", "r²SCAN single point, 7 runs (18 atoms, spin-polarised, light settings): from 17 s (160 k-points) to 1.7 min (180 k-points) on 16 vCPUs (Intel Xeon), summing to 5.9 min.", "r²SCAN relaxation, 3 runs (9 atoms, spin-polarised, 4 steps): from 10 s (320 k-points) to 38 s (648 k-points) on 16 vCPUs, summing to 69 s.", "r²SCAN single point with band energies (9 atoms, 648 k-points, bands at 159 k-points, spin-polarised): 40 s on 16 vCPUs (Intel Xeon).", "r²SCAN single point with density of states, 2 runs (9 atoms, 192 k-points, 1,536-point k-mesh for the density of states, spin-polarised): 22 to 24 s each on 16 vCPUs (Intel Xeon).", "r²SCAN+SOC single point with density of states (9 atoms, 192 k-points, 1,536-point k-mesh for the density of states): 90 s on 16 vCPUs (Intel Xeon).", "Together these used 3.0 vCPU-hours."]}}